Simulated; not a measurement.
{"formula": "CaMoON2", "space_group": "P1", "property": "relaxed structure and formation energy", "method": {"name": "r²SCAN", "program": "dft", "known_error": "On compounds other than oxides and halides in our tests, it missed measured formation enthalpies by 0.06 eV per atom and volumes by 1.6% on average. Its competing phases and elements may have used any of our builds. Put on one zero, their energies agreed within 0.13 meV per atom in nine of ten, but about one magnetic run in fifty ended in another state."}, "notes": ["The hull is built from a list of measured and predicted phases of these elements, in the same method. Most of those were relaxed by a learned potential and then loosely by DFT, which in a few left the potential's cell as it was.", "In our tests the cohesive energies of 22 transition metals missed by 0.4 eV per atom on average, and a compound carries its elements' errors in proportion.", "A label such as Ca1 counts that element's sites, in the structure's order.", "The formation energy is relative to fcc Ca, bcc Mo, O₂ molecules and N₂ molecules.", "Our list of phases has no other structure of this formula, so none was compared.", "The gap in r²SCAN is typically 20 to 30% too narrow, by our tests."], "values": {"formation_energy_eV_per_atom": -1.462, "energy_above_hull_meV_per_atom": 89, "cohesive_energy_eV_per_atom": 5.49, "band_gap_eV": 1.24, "gap_is_direct": false, "least_direct_gap_eV": 1.33, "density_g_per_cm3": 4.86, "volume_Å3_per_atom": 12.29, "magnetic_order": "none", "dimensions_of_bonding": 3, "is_polar": true, "nearest_neighbours_Å": {"Mo–N": 1.74, "Mo–O": 1.91, "Ca–O": 2.3}, "neighbours": {"Ca1": "1 O at 2.30 Å and 9 N at 2.49 to 3.04 Å", "Ca2": "5 O (2 at 2.39 to 2.41 and 3 at 3.09 to 3.22 Å) and 7 N at 2.46 to 3.15 Å [distorted CaO₅N₇ cuboctahedron]", "Ca3": "3 O (1 at 2.31, 1 at 2.34 and 1 at 2.41 Å) and 7 N at 2.57 to 3.21 Å [1 more O at 3.21 Å]", "Ca4": "2 O at 2.33 and 2.43 Å and 8 N at 2.44 to 3.19 Å [1 more N at 3.33 Å]", "Mo1": "4 N (2 at 1.80 to 1.84, 1 at 2.08 and 1 at 2.40 Å) and 2 O at 1.92 and 2.08 Å [MoN₄O₂ octahedron, uneven bonds, angles 78 to 102°]", "Mo2": "5 N (2 at 1.75 to 1.80, 2 at 2.04 to 2.05 and 1 at 2.42 Å, the nearest two 103° apart) and 1 O at 2.24 Å [MoN₅O octahedron, uneven bonds, angles 74 to 103°]", "Mo3": "4 N (2 at 1.74 to 1.85 and 2 at 2.09 to 2.21 Å) and 2 O at 1.96 and 2.37 Å [MoN₄O₂ octahedron, uneven bonds, angles 78 to 104°]", "Mo4": "3 N (1 at 1.79, 1 at 1.80 and 1 at 2.13 Å) and 3 O (1 at 1.91, 1 at 2.18 and 1 at 2.37 Å) [MoN₃O₃ octahedron, uneven bonds, angles 77 to 103°]", "O1": "2 Mo at 1.92 and 2.37 Å and 3 Ca (1 at 2.31, 1 at 2.43 and 1 at 3.09 Å)", "O2": "2 Mo at 2.08 and 2.18 Å and 4 Ca (2 at 2.33 to 2.41 and 2 at 3.21 to 3.22 Å)", "O3 and O4": "2 Mo (1 at 1.91 to 1.96 and 1 at 2.24 to 2.37 Å) and 2 Ca at 2.30 to 2.41 Å", "N1": "2 Mo at 1.85 and 2.04 Å (156° apart) and 3 Ca (1 at 2.46 and 2 at 2.80 Å)", "N2, N3 and N8": "2 Mo (1 at 1.79 to 1.80 and 1 at 2.08 to 2.21 Å) (167 to 172° apart) and 4 Ca at 2.57 to 2.98 Å", "N4": "2 Mo at 1.75 and 2.40 Å and 2 Ca at 2.44 and 2.49 Å", "N5": "2 Mo at 1.74 and 2.42 Å and 4 Ca at 2.51 to 3.04 Å", "N6": "2 Mo at 1.80 and 2.09 Å (154° apart) and 3 Ca (1 at 2.47, 1 at 2.76 and 1 at 2.97 Å)", "N7": "2 Mo at 1.84 and 2.05 Å (154° apart) and 4 Ca (2 at 2.50 to 2.52 and 2 at 3.12 to 3.17 Å)"}, "shortest_distances_of_other_pairs_Å": {"Ca–Mo": 3.23, "Mo–Mo": 3.79, "Ca–Ca": 3.79}, "lowest_mixture_of_other_formulas": [{"formula": "Mo5N6", "space_group": "P6_3/mcm", "share_of_atoms": 0.44, "formation_energy_eV_per_atom": -0.595, "structure_is_by_analogy": true}, {"formula": "CaO", "space_group": "Fm-3m", "share_of_atoms": 0.4, "formation_energy_eV_per_atom": -3.219, "structure_is_from": "the Materials Project"}, {"formula": "N2", "space_group": "Pa-3", "share_of_atoms": 0.16, "formation_energy_eV_per_atom": -0.016, "structure_is_from": "the Materials Project"}], "energy_above_that_mixture_meV_per_atom": 89}, "structure": {"cell": {"a": 5.508, "b": 5.554, "c": 9.692, "alpha": 74.82, "beta": 73.49, "gamma": 60.98}, "sites": [["Ca", "1a", 0, 0, 0], ["Ca", "1a", 0.2401, 0.2393, 0.2529], ["Ca", "1a", 0.4877, 0.485, 0.4987], ["Ca", "1a", 0.7493, 0.7793, 0.7349], ["Mo", "1a", 0.0909, 0.1515, 0.6328], ["Mo", "1a", 0.3628, 0.3939, 0.872], ["Mo", "1a", 0.6388, 0.6177, 0.1175], ["Mo", "1a", 0.8747, 0.8537, 0.3674], ["O", "1a", 0.0828, 0.8928, 0.5383], ["O", "1a", 0.5154, 0.0254, 0.5397], ["O", "1a", 0.5585, 0.3616, 0.0539], ["O", "1a", 0.7895, 0.238, 0.3067], ["N", "1a", 0.0189, 0.4741, 0.0367], ["N", "1a", 0.2187, 0.309, 0.7565], ["N", "1a", 0.2257, 0.7038, 0.265], ["N", "1a", 0.31, 0.7349, 0.795], ["N", "1a", 0.4878, 0.9248, 1.0012], ["N", "1a", 0.6793, 0.8013, 0.2671], ["N", "1a", 0.7782, 0.1908, 0.7761], ["N", "1a", 0.9547, 0.4702, 0.5098]], "relaxed_in": "r²SCAN", "before_relaxation": {"source": "a calculated one from the Open Quantum Materials Database", "space_group": "P1", "cell": {"a": 5.536, "b": 5.546, "c": 9.662, "alpha": 74.33, "beta": 73.76, "gamma": 60.94}, "sites": [["Ca", "1a", 0, 0, 0], ["Ca", "1a", 0.2324, 0.247, 0.2575], ["Ca", "1a", 0.4847, 0.4871, 0.5034], ["Ca", "1a", 0.7405, 0.7796, 0.732], ["Mo", "1a", 0.0836, 0.1517, 0.6331], ["Mo", "1a", 0.3512, 0.3953, 0.8744], ["Mo", "1a", 0.633, 0.6211, 0.1175], ["Mo", "1a", 0.8682, 0.8595, 0.3653], ["O", "1a", 0.0776, 0.8902, 0.535], ["O", "1a", 0.5061, 0.0312, 0.5377], ["O", "1a", 0.5601, 0.3572, 0.0529], ["O", "1a", 0.7762, 0.2528, 0.3086], ["N", "1a", 0.019, 0.4734, 0.0401], ["N", "1a", 0.2019, 0.3162, 0.7566], ["N", "1a", 0.213, 0.7199, 0.2532], ["N", "1a", 0.3011, 0.7433, 0.7929], ["N", "1a", 0.4878, 0.9285, 0.9929], ["N", "1a", 0.6654, 0.8104, 0.2648], ["N", "1a", 0.7634, 0.1978, 0.7713], ["N", "1a", 0.95, 0.4766, 0.5041]]}}, "notes_on_the_results": {"notes": ["DFT reaches this structure both by itself and after a learned potential has taken the relaxation's first steps. No distortion of lower symmetry was looked for, except any that an order of spins or orbitals brings, so the crystal may be unstable against one.", "Through its 1 to 5 O and 7 to 9 N, each Ca shares faces with 5 to 6 Ca and 4 to 8 Mo, edges with 0 to 1 Ca and 0 to 4 Mo, and corners with 7 to 10 Ca and 0 to 1 Mo. Through its 1 to 3 O and 3 to 5 N, each Mo shares faces with 5 to 6 Ca, edges with 2 to 3 Ca, and corners with 0 to 1 Ca and 6 Mo (Mo–N/O–Mo 134 to 172°).", "No moments survive from a start with parallel spins.", "The band gap is indirect, from the zone-boundary point k = (0.5, 0.5, 0) to Γ. The least direct gap lies at Γ. Here k is in the reciprocal axes of the conventional cell."]}, "run_times": {"relaxation_and_ground_state": ["The learned potential PET-MAD, first guess at the structure, which DFT may not use (20 atoms): 21 s on 4 vCPUs (AMD EPYC).", "r²SCAN single point, 3 runs (20 atoms): from 11 s (32 k-points, spin-polarised) to 20 s (168 k-points) on 16 vCPUs (AMD EPYC), summing to 44 s.", "r²SCAN relaxation, 2 runs (20 atoms): 13 s (24 k-points, 8 steps) and 14 s (32 k-points, 9 steps) on 16 vCPUs (AMD EPYC).", "r²SCAN single point with band energies, 2 runs (20 atoms, 32 k-points): 11 s (bands at 44 k-points) and 23 s (bands at 155 k-points) on 16 vCPUs (AMD EPYC).", "r²SCAN single point with band energies (20 atoms, 32 k-points, bands at 15 k-points): 26 s on 4 vCPUs (AMD EPYC).", "Together these used 31 vCPU-minutes."]}}